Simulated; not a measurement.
{"formula": "Al0.492Rh0.508", "space_group": "Fm-3m", "property": "random alloy", "of": {"alloy": "Al1-xRhx", "x": 0.508}, "method": {"name": "r²SCAN on a special quasirandom cell of 63 atoms, at 0 K and without the entropy of mixing", "program": "The DFT code, and icet 4.0 for the arrangement", "known_error": "In our tests on six alloys of two metals, the mixing energy missed the measured or fitted one by 17 meV per atom on average, and by 48 in Cu–Au."}, "notes": ["Neither end member was found to have moments, and the cell was calculated without spin.", "The distances are means over each shared site's 12 nearest atoms.", "The formation energy is relative to fcc Rh and fcc Al.", "Our list of phases has no other structure of this formula, so none was compared."], "structure": {"cell": {"a": 3.831}, "sites": [[{"Al": 0.492, "Rh": 0.508}, "4a", 0, 0, 0]], "relaxed_in": "r²SCAN", "starting_structure": "one between the relaxed Al and Rh, both begun in the structure of Al, which is a measured one from the Crystallography Open Database"}, "values": {"mixing_energy_meV_per_atom": -665.8, "interaction_parameter_eV_per_shared_site": -2.664, "formation_energy_eV_per_atom": -0.666, "density_g_per_cm3": 7.75, "volume_Å3_per_atom": 14.05, "volume_above_vegards_law_percent": -4.9, "mean_nearest_neighbour_distances_Å": {"Al–Al": 2.82, "Al–Rh": 2.64, "Rh–Rh": 2.81}}, "ground_state": {"method": "r²SCAN", "program": "dft", "energy_above_hull_meV_per_atom": 483}, "notes_on_the_results": {"notes": ["Among measured and predicted phases the hull is of RhAl (Pm-3m) and Rh in its lowest form, and lies 1149 meV per atom below the end members in this structure, from which the mixing energy is taken.", "The mixing energy takes the end members on the cell's own k-points, and would be −665.8 meV per atom with them on their usual meshes. In our tests on small cells of metals, the k-points left errors of up to 4 meV per atom in the mixing energy.", "The structure is the supercell's average, in Al's symmetry, and the atoms lie up to 0.41 Å from its sites. A learned potential took the relaxation's first steps, and DFT finished it."]}, "run_times": {"this_property": ["r²SCAN single point, 9 runs: from 1 s (1 atom, 8×8×8 k-mesh, spin-polarised) to 30 s (1 atom, 7,560 k-points) on 4 vCPUs, summing to 76 s.", "r²SCAN single point (63 atoms, 120 k-points): 9.7 min on 16 vCPUs (Intel Xeon).", "r²SCAN relaxation, 7 runs (1 atom): from 3 s (18×18×18 k-mesh, 3 steps) to 22 s (11×11×11 k-mesh, spin-polarised, 8 steps) on 4 vCPUs, summing to 60 s.", "r²SCAN relaxation (63 atoms, 48 k-points, 3 steps): 7.1 min on 16 vCPUs (AMD EPYC).", "r²SCAN single point with band energies, 2 runs (1 atom): 1 s (14×14×14 k-mesh, bands at 376 k-points) and 3 s (15×15×15 k-mesh, bands at 413 k-points) on 4 vCPUs.", "The learned potential PET-MAD, first guess at the structure, which DFT may not use (1 atom): 12 s on 4 vCPUs (AMD EPYC).", "The learned potential PET-MAD, relaxations of the shaken end members, with the choice of their supercell (63 atoms): 54 s on 4 vCPUs (AMD EPYC).", "icet and the learned potential PET-MAD, search for a special quasirandom structure, and its relaxation to start DFT from (63 atoms): 56 s on 4 vCPUs (AMD EPYC).", "r²SCAN relaxation, unconverged (63 atoms, 48 k-points, 6 steps): 11 min on 16 vCPUs (AMD EPYC).", "Together these used 7.6 vCPU-hours.", "Its runs, timed or not, include those on its pure end members."]}}